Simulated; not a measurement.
{"material": "amorphous Si₀.₇Al₀.₃O₁.₈₅ on 4H-SiC", "family": "amorphous insulators on GaN and silicon carbide", "design": {"channel": "4H-SiC", "host": "Si", "guest": "Al", "share": 0.3, "nitrogen": 0}, "what": "one periodic stack of amorphous Si₀.₇Al₀.₃O₁.₈₅ and 4H-SiC(0001), with two interfaces", "formula": "Al12C120H24O86Si148", "method": "Quenched from the melt with the learned potential PET-MAD, and partly relaxed in r²SCAN with the channel's inner planes held. The barriers use this stack's line-up, HSE06 edges for the channel, and dielectric-dependent PBE0 edges for the vibrating glass. The channel is two mirrored halves, whose backs are capped with hydrogen and face each other across a gap.", "check_against_measurements": {"summary": "Barriers for holes were compared with 18 photoemission values from three groups, mostly of simple oxides on GaN. A change of insulator within one group's values was 0.63 eV off, against 1.03 eV for predicting no change, but among the metal oxides alone it was hardly better than predicting no change. Barriers for electrons failed the same check (1.6 eV off, no better than no change), and oxynitrides, the interface's own dipole and the other properties are unchecked.", "properties": {"barrier for holes": {"bar": "missed, with an error in a change of 0.63 eV, where 0.5 was allowed and predicting no change gives 1.03", "least_change_taken_as_resolved": "0.65 eV"}}, "failed": {"barrier for electrons": "an error in a change of 1.63 eV, against a bar of 0.50 and 1.60 for predicting no change"}}, "known_limit": "Against 12 measured cases on GaN and SiC, ten of this method's conduction edges were within about 0.8 eV, as often high as low. MgO's was about 3 eV too low, and that of an oxide of Al and Ti 1.5 eV too high. So a change in the barrier for electrons between insulators was no better than predicting none.", "caveats": ["By our own rule, a cell is partly crystallised if its cations' strongest Bragg peak is over half a perfect crystal's. Glassy ones have 0.15 to 0.4 of it, and some lie between.", "The hybrid's gaps of these glasses can miss those of real films by about 2 eV either way. Silica's is 9.9 eV against a measured 8.9 (Afanas'ev and Stesmans, 2000), and MgO's barriers on GaN are 2.3 eV for holes and 0.1 for electrons, against a measured 1.2 and 2.8 (Supardan and colleagues, 2019)."], "against_photoemission": "This very pair wasn't compared. In the check's SiO₂ on 4H-SiC, the insulator's conduction edge over the channel's valence edge is 0.13 eV above one group's measured value, and the barrier for holes is 0.88 eV above one group's measured value. This design may miss by another amount.", "quench_ps": 13.8, "partly_crystallised": false, "strongest_bragg_peak_of_the_cations": 0.267, "barriers_ev": {"electrons": 2.108, "holes": 3.693}, "r2scan_gap_at_one_k_point_ev": 2.896, "largest_force_left_ev_angstrom": 0.06, "structure_from_learned_potential": {"lattice_angstrom": [[9.228, 5.328, 0.0], [-9.228, 5.328, 0.0], [0.0, 0.0, 46.678]], "sites_fractional": [["Si", 0.9994, 0.5033, 0.5864], ["Si", 0.1653, 0.8316, 0.5873], ["Si", 0.9954, 0.0028, 0.5891], ["Si", 0.1642, 0.3318, 0.5892], ["Si", 0.3312, 0.6688, 0.588], ["Si", 0.3398, 0.1637, 0.589], ["Si", 0.4972, 0.4987, 0.5858], ["Si", 0.6653, 0.8282, 0.586], ["Si", 0.5074, 0.9984, 0.5865], ["Si", 0.6658, 0.3365, 0.586], ["Si", 0.8279, 0.664, 0.5865], ["Si", 0.8325, 0.1725, 0.5858], ["C", 0.166, 0.6668, 0.573], ["C", 0.3362, 0.9973, 0.5743], ["C", 0.1682, 0.1653, 0.5762], ["C", 0.3296, 0.4992, 0.575], ["C", 0.5003, 0.8301, 0.5732], ["C", 0.4982, 0.3329, 0.5734], ["C", 0.6652, 0.6641, 0.5721], ["C", 0.8304, 0.001, 0.5741], ["C", 0.6657, 0.1699, 0.5727], ["C", 0.8318, 0.5015, 0.5729], ["C", 0.9962, 0.8342, 0.5756], ["C", 0.0017, 0.3354, 0.5739], ["Si", 0.1669, 0.6668, 0.5331], ["Si", 0.334, 0.9995, 0.5336], ["Si", 0.1671, 0.1664, 0.5343], ["Si", 0.3319, 0.4996, 0.5337], ["Si", 0.4996, 0.8325, 0.533], ["Si", 0.4994, 0.3329, 0.5331], ["Si", 0.6666, 0.6661, 0.5324], ["Si", 0.8329, 0.0001, 0.5333], ["Si", 0.6661, 0.1672, 0.5327], ["Si", 0.833, 0.5005, 0.5327], ["Si", 0.9991, 0.8337, 0.5338], ["Si", 0.0009, 0.3339, 0.5333], ["C", 0.1667, 0.5, 0.5198], ["C", 0.3333, 0.8333, 0.5198], ["C", 0.1667, 1.0, 0.5198], ["C", 0.3333, 0.3333, 0.5198], ["C", 0.5, 0.6667, 0.5198], ["C", 0.5, 0.1667, 0.5198], ["C", 0.6667, 0.5, 0.5198], ["C", 0.8333, 0.8333, 0.5198], ["C", 0.6667, 1.0, 0.5198], ["C", 0.8333, 0.3333, 0.5198], ["C", 0.0, 0.6667, 0.5198], ["C", 0.0, 0.1667, 0.5198], ["Si", 0.1667, 0.5, 0.4792], ["Si", 0.3333, 0.8333, 0.4792], ["Si", 0.1667, 1.0, 0.4792], ["Si", 0.3333, 0.3333, 0.4792], ["Si", 0.5, 0.6667, 0.4792], ["Si", 0.5, 0.1667, 0.4792], ["Si", 0.6667, 0.5, 0.4792], ["Si", 0.8333, 0.8333, 0.4792], ["Si", 0.6667, 1.0, 0.4792], ["Si", 0.8333, 0.3333, 0.4792], ["Si", 0.0, 0.6667, 0.4792], ["Si", 0.0, 0.1667, 0.4792], ["C", 0.1667, 0.6667, 0.4657], ["C", 0.3333, 0.0, 0.4657], ["C", 0.1667, 0.1667, 0.4657], ["C", 0.3333, 0.5, 0.4657], ["C", 0.5, 0.8333, 0.4657], ["C", 0.5, 0.3333, 0.4657], ["C", 0.6667, 0.6667, 0.4657], ["C", 0.8333, 0.0, 0.4657], ["C", 0.6667, 0.1667, 0.4657], ["C", 0.8333, 0.5, 0.4657], ["C", 0.0, 0.8333, 0.4657], ["C", 0.0, 0.3333, 0.4657], ["Si", 0.1667, 0.6667, 0.4253], ["Si", 0.3333, 0.0, 0.4253], ["Si", 0.1667, 0.1667, 0.4253], ["Si", 0.3333, 0.5, 0.4253], ["Si", 0.5, 0.8333, 0.4253], ["Si", 0.5, 0.3333, 0.4253], ["Si", 0.6667, 0.6667, 0.4253], ["Si", 0.8333, 0.0, 0.4253], ["Si", 0.6667, 0.1667, 0.4253], ["Si", 0.8333, 0.5, 0.4253], ["Si", 0.0, 0.8333, 0.4253], ["Si", 0.0, 0.3333, 0.4253], ["C", 1.0, 0.5, 0.4119], ["C", 0.1667, 0.8333, 0.4119], ["C", 0.0, 0.0, 0.4119], ["C", 0.1667, 0.3333, 0.4119], ["C", 0.3333, 0.6667, 0.4119], ["C", 0.3333, 0.1667, 0.4119], ["C", 0.5, 0.5, 0.4119], ["C", 0.6667, 0.8333, 0.4119], ["C", 0.5, 1.0, 0.4119], ["C", 0.6667, 0.3333, 0.4119], ["C", 0.8333, 0.6667, 0.4119], ["C", 0.8333, 0.1667, 0.4119], ["Si", 1.0, 0.5, 0.3713], ["Si", 0.1667, 0.8333, 0.3713], ["Si", 0.0, 0.0, 0.3713], ["Si", 0.1667, 0.3333, 0.3713], ["Si", 0.3333, 0.6667, 0.3713], ["Si", 0.3333, 0.1667, 0.3713], ["Si", 0.5, 0.5, 0.3713], ["Si", 0.6667, 0.8333, 0.3713], ["Si", 0.5, 1.0, 0.3713], ["Si", 0.6667, 0.3333, 0.3713], ["Si", 0.8333, 0.6667, 0.3713], ["Si", 0.8333, 0.1667, 0.3713], ["C", 0.1667, 0.6667, 0.3578], ["C", 0.3333, 0.0, 0.3578], ["C", 0.1667, 0.1667, 0.3578], ["C", 0.3333, 0.5, 0.3578], ["C", 0.5, 0.8333, 0.3578], ["C", 0.5, 0.3333, 0.3578], ["C", 0.6667, 0.6667, 0.3578], ["C", 0.8333, 0.0, 0.3578], ["C", 0.6667, 0.1667, 0.3578], ["C", 0.8333, 0.5, 0.3578], ["C", 0.0, 0.8333, 0.3578], ["C", 0.0, 0.3333, 0.3578], ["H", 0.1667, 0.6667, 0.3349], ["H", 0.3333, 0.0, 0.3349], ["H", 0.1667, 0.1667, 0.3349], ["H", 0.3333, 0.5, 0.3349], ["H", 0.5, 0.8333, 0.3349], ["H", 0.5, 0.3333, 0.3349], ["H", 0.6667, 0.6667, 0.3349], ["H", 0.8333, 0.0, 0.3349], ["H", 0.6667, 0.1667, 0.3349], ["H", 0.8333, 0.5, 0.3349], ["H", 0.0, 0.8333, 0.3349], ["H", 0.0, 0.3333, 0.3349], ["Si", 0.0041, 0.5074, 0.9975], ["Si", 0.1649, 0.8368, 0.001], ["Si", 0.9976, 0.0034, 0.0003], ["Si", 0.1665, 0.3352, 0.9975], ["Si", 0.3342, 0.6739, 0.9989], ["Si", 0.3363, 0.1711, 0.9989], ["Si", 0.5071, 0.5074, 0.0007], ["Si", 0.6668, 0.8396, 0.9999], ["Si", 0.4939, 0.9991, 0.9987], ["Si", 0.6684, 0.3389, 0.0014], ["Si", 0.8355, 0.6721, 0.0035], ["Si", 0.83, 0.1728, 0.9998], ["C", 0.1661, 0.6695, 0.0133], ["C", 0.3318, 0.0046, 0.0133], ["C", 0.1685, 0.1708, 0.0119], ["C", 0.3347, 0.5029, 0.0112], ["C", 0.5004, 0.837, 0.0137], ["C", 0.4999, 0.3367, 0.0137], ["C", 0.669, 0.6734, 0.0146], ["C", 0.8331, 0.0067, 0.0133], ["C", 0.6622, 0.1686, 0.0131], ["C", 0.8376, 0.5043, 0.0138], ["C", 0.9993, 0.838, 0.0149], ["C", 0.0021, 0.3391, 0.0117], ["Si", 0.1663, 0.6667, 0.0536], ["Si", 0.3333, 0.001, 0.0537], ["Si", 0.1673, 0.1676, 0.0533], ["Si", 0.3332, 0.5003, 0.053], ["Si", 0.5, 0.8341, 0.0537], ["Si", 0.4993, 0.3332, 0.0541], ["Si", 0.6668, 0.6681, 0.0546], ["Si", 0.833, 0.0012, 0.0538], ["Si", 0.6654, 0.1663, 0.0537], ["Si", 0.835, 0.5006, 0.0543], ["Si", 0.9999, 0.8341, 0.0547], ["Si", 0.0009, 0.3349, 0.0531], ["C", 0.1667, 0.5, 0.0673], ["C", 0.3333, 0.8333, 0.0673], ["C", 0.1667, 1.0, 0.0673], ["C", 0.3333, 0.3333, 0.0673], ["C", 0.5, 0.6667, 0.0673], ["C", 0.5, 0.1667, 0.0673], ["C", 0.6667, 0.5, 0.0673], ["C", 0.8333, 0.8333, 0.0673], ["C", 0.6667, 1.0, 0.0673], ["C", 0.8333, 0.3333, 0.0673], ["C", 0.0, 0.6667, 0.0673], ["C", 0.0, 0.1667, 0.0673], ["Si", 0.1667, 0.5, 0.1079], ["Si", 0.3333, 0.8333, 0.1079], ["Si", 0.1667, 1.0, 0.1079], ["Si", 0.3333, 0.3333, 0.1079], ["Si", 0.5, 0.6667, 0.1079], ["Si", 0.5, 0.1667, 0.1079], ["Si", 0.6667, 0.5, 0.1079], ["Si", 0.8333, 0.8333, 0.1079], ["Si", 0.6667, 1.0, 0.1079], ["Si", 0.8333, 0.3333, 0.1079], ["Si", 0.0, 0.6667, 0.1079], ["Si", 0.0, 0.1667, 0.1079], ["C", 0.1667, 0.6667, 0.1214], ["C", 0.3333, 0.0, 0.1214], ["C", 0.1667, 0.1667, 0.1214], ["C", 0.3333, 0.5, 0.1214], ["C", 0.5, 0.8333, 0.1214], ["C", 0.5, 0.3333, 0.1214], ["C", 0.6667, 0.6667, 0.1214], ["C", 0.8333, 0.0, 0.1214], ["C", 0.6667, 0.1667, 0.1214], ["C", 0.8333, 0.5, 0.1214], ["C", 0.0, 0.8333, 0.1214], ["C", 0.0, 0.3333, 0.1214], ["Si", 0.1667, 0.6667, 0.1618], ["Si", 0.3333, 0.0, 0.1618], ["Si", 0.1667, 0.1667, 0.1618], ["Si", 0.3333, 0.5, 0.1618], ["Si", 0.5, 0.8333, 0.1618], ["Si", 0.5, 0.3333, 0.1618], ["Si", 0.6667, 0.6667, 0.1618], ["Si", 0.8333, 0.0, 0.1618], ["Si", 0.6667, 0.1667, 0.1618], ["Si", 0.8333, 0.5, 0.1618], ["Si", 0.0, 0.8333, 0.1618], ["Si", 0.0, 0.3333, 0.1618], ["C", 1.0, 0.5, 0.1752], ["C", 0.1667, 0.8333, 0.1752], ["C", 0.0, 0.0, 0.1752], ["C", 0.1667, 0.3333, 0.1752], ["C", 0.3333, 0.6667, 0.1752], ["C", 0.3333, 0.1667, 0.1752], ["C", 0.5, 0.5, 0.1752], ["C", 0.6667, 0.8333, 0.1752], ["C", 0.5, 1.0, 0.1752], ["C", 0.6667, 0.3333, 0.1752], ["C", 0.8333, 0.6667, 0.1752], ["C", 0.8333, 0.1667, 0.1752], ["Si", 1.0, 0.5, 0.2158], ["Si", 0.1667, 0.8333, 0.2158], ["Si", 0.0, 0.0, 0.2158], ["Si", 0.1667, 0.3333, 0.2158], ["Si", 0.3333, 0.6667, 0.2158], ["Si", 0.3333, 0.1667, 0.2158], ["Si", 0.5, 0.5, 0.2158], ["Si", 0.6667, 0.8333, 0.2158], ["Si", 0.5, 1.0, 0.2158], ["Si", 0.6667, 0.3333, 0.2158], ["Si", 0.8333, 0.6667, 0.2158], ["Si", 0.8333, 0.1667, 0.2158], ["C", 0.1667, 0.6667, 0.2293], ["C", 0.3333, 0.0, 0.2293], ["C", 0.1667, 0.1667, 0.2293], ["C", 0.3333, 0.5, 0.2293], ["C", 0.5, 0.8333, 0.2293], ["C", 0.5, 0.3333, 0.2293], ["C", 0.6667, 0.6667, 0.2293], ["C", 0.8333, 0.0, 0.2293], ["C", 0.6667, 0.1667, 0.2293], ["C", 0.8333, 0.5, 0.2293], ["C", 0.0, 0.8333, 0.2293], ["C", 0.0, 0.3333, 0.2293], ["H", 0.1667, 0.6667, 0.2522], ["H", 0.3333, 0.0, 0.2522], ["H", 0.1667, 0.1667, 0.2522], ["H", 0.3333, 0.5, 0.2522], ["H", 0.5, 0.8333, 0.2522], ["H", 0.5, 0.3333, 0.2522], ["H", 0.6667, 0.6667, 0.2522], ["H", 0.8333, 0.0, 0.2522], ["H", 0.6667, 0.1667, 0.2522], ["H", 0.8333, 0.5, 0.2522], ["H", 0.0, 0.8333, 0.2522], ["H", 0.0, 0.3333, 0.2522], ["O", 0.2469, 0.7046, 0.769], ["Si", 0.6136, 0.6333, 0.705], ["O", 0.1806, 0.6807, 0.6762], ["O", 0.5119, 0.8419, 0.9203], ["O", 0.689, 0.4914, 0.9199], ["Si", 0.0288, 0.489, 0.9278], ["O", 0.9839, 0.5847, 0.9038], ["Si", 0.3933, 0.2517, 0.9311], ["O", 0.488, 0.472, 0.7138], ["O", 0.7903, 0.0316, 0.9232], ["Si", 0.0338, 0.5231, 0.6865], ["O", 0.4273, 0.1907, 0.9038], ["O", 0.327, 0.6837, 0.965], ["O", 0.67, 0.8004, 0.6208], ["Al", 0.677, 0.3839, 0.8271], ["Al", 0.118, 0.1397, 0.712], ["Si", 0.6613, 0.1013, 0.8305], ["O", 0.1586, 0.3234, 0.962], ["O", 0.2408, 0.9838, 0.8236], ["Si", 0.3544, 0.8712, 0.7556], ["O", 0.2433, 0.8047, 0.9155], ["O", 0.9966, 0.1055, 0.7783], ["O", 0.1432, 0.2709, 0.7368], ["Si", 0.577, 0.7926, 0.7514], ["O", 0.6823, 0.3763, 0.8669], ["O", 0.3737, 0.1651, 0.6227], ["Al", 0.3743, 0.8309, 0.9413], ["Si", 0.9103, 0.9448, 0.763], ["Si", 0.6886, 0.517, 0.953], ["O", 0.5443, 0.9962, 0.621], ["Si", 0.2386, 0.8455, 0.6931], ["O", 0.6967, 0.7524, 0.9149], ["O", 0.2966, 0.3926, 0.6736], ["O", 0.4767, 0.6465, 0.7692], ["Al", 0.9258, 0.8169, 0.7047], ["O", 0.1524, 0.3251, 0.6244], ["O", 0.9433, 0.5751, 0.7707], ["O", 0.6734, 0.3507, 0.6217], ["O", 0.7699, 0.6719, 0.717], ["O", 0.7938, 0.6387, 0.6243], ["O", 0.3187, 0.8608, 0.7226], ["O", 0.6192, 0.647, 0.6697], ["O", 0.7429, 0.8933, 0.7612], ["O", 0.8246, 0.1861, 0.6203], ["O", 0.7888, 0.6683, 0.8705], ["O", 0.7693, 0.0357, 0.8248], ["Si", 0.6899, 0.0886, 0.6424], ["Si", 0.1574, 0.2735, 0.8692], ["Al", 0.7896, 0.53, 0.8889], ["O", 0.372, 0.3882, 0.9266], ["O", 0.9833, 0.9521, 0.8345], ["O", 0.6062, 0.093, 0.8629], ["Si", 0.101, 0.7775, 0.9002], ["O", 0.5183, 0.3423, 0.6702], ["Al", 0.0733, 0.5473, 0.7565], ["O", 0.257, 0.2886, 0.7929], ["O", 0.1441, 0.8338, 0.9667], ["O", 0.6558, 0.1882, 0.9201], ["O", 0.1365, 0.2438, 0.9037], ["O", 0.331, 0.6858, 0.6226], ["O", 0.1393, 0.4344, 0.7762], ["O", 0.6792, 0.3716, 0.9668], ["Si", 0.645, 0.6524, 0.6364], ["Si", 0.6629, 0.8676, 0.931], ["O", 0.7435, 0.5415, 0.8073], ["O", 0.4695, 0.9837, 0.9647], ["Si", 0.3869, 0.0483, 0.8055], ["O", 0.8183, 0.1891, 0.9659], ["O", 0.3475, 0.6279, 0.8232], ["O", 0.6694, 0.8383, 0.9654], ["O", 0.9831, 0.5121, 0.6206], ["Al", 0.9981, 0.8418, 0.9516], ["O", 0.0475, 0.1543, 0.6736], ["Si", 0.2088, 0.369, 0.9288], ["O", 0.096, 0.8466, 0.7006], ["Si", 0.8956, 0.6584, 0.7926], ["O", 0.2917, 0.1829, 0.7034], ["O", 0.4567, 0.4561, 0.831], ["O", 0.0504, 0.5175, 0.7203], ["Si", 0.8848, 0.0218, 0.8457], ["O", 0.5171, 0.9037, 0.7571], ["O", 0.3524, 0.183, 0.9624], ["Al", 0.3186, 0.6005, 0.7872], ["O", 0.0043, 0.8332, 0.9156], ["O", 0.9179, 0.8094, 0.7768], ["O", 0.5358, 0.6686, 0.8669], ["O", 0.8943, 0.87, 0.6721], ["O", 0.7853, 0.9145, 0.8704], ["O", 0.8348, 0.6683, 0.9661], ["Si", 0.0814, 0.8734, 0.8368], ["O", 0.115, 0.8277, 0.8676], ["Si", 0.3445, 0.2915, 0.8216], ["Si", 0.4004, 0.3426, 0.6908], ["O", 0.2548, 0.4483, 0.8653], ["O", 0.926, 0.3239, 0.9183], ["O", 0.6383, 0.1725, 0.6625], ["O", 0.4574, 0.2296, 0.8135], ["O", 0.3385, 0.9962, 0.7725], ["O", 0.764, 0.0109, 0.6597], ["O", 0.5072, 0.0058, 0.8128], ["O", 0.5728, 0.7508, 0.7178], ["Si", 0.402, 0.5595, 0.8472], ["O", 0.734, 0.2641, 0.8179], ["O", 0.1641, 0.825, 0.6215], ["O", 0.9897, 0.9859, 0.9659], ["O", 0.0513, 0.3985, 0.6702], ["O", 0.9778, 0.0139, 0.6238], ["O", 0.511, 0.5142, 0.6208], ["Si", 0.7896, 0.1773, 0.9316], ["O", 0.2471, 0.2141, 0.8499], ["O", 0.9786, 0.9743, 0.7291], ["O", 0.004, 0.5153, 0.9614], ["O", 0.9958, 0.1881, 0.856], ["O", 0.5494, 0.5206, 0.9662], ["O", 0.3453, 0.9327, 0.6671], ["Al", 0.5191, 0.2213, 0.6468], ["Si", 0.9131, 0.0064, 0.6558], ["Si", 0.1422, 0.3268, 0.6589], ["O", 0.1875, 0.5065, 0.9216], ["Al", 0.8351, 0.4954, 0.6394], ["O", 0.0122, 0.7263, 0.8186], ["Si", 0.7005, 0.7474, 0.88], ["Al", 0.5885, 0.2019, 0.8878], ["O", 0.8912, 0.5212, 0.6745], ["Si", 0.1292, 0.2708, 0.7707], ["Al", 0.2722, 0.7845, 0.6427]]}, "structure_after_r2scan": {"lattice_angstrom": [[9.228, 5.328, 0.0], [-9.228, 5.328, 0.0], [0.0, 0.0, 46.678]], "sites_fractional": [["Si", 0.0004, 0.5016, 0.5864], ["Si", 0.1658, 0.8301, 0.5874], ["Si", 0.9965, 0.0008, 0.5889], ["Si", 0.1651, 0.3302, 0.589], ["Si", 0.3315, 0.6674, 0.5879], ["Si", 0.3413, 0.1621, 0.5891], ["Si", 0.4975, 0.497, 0.5859], ["Si", 0.6657, 0.8263, 0.586], ["Si", 0.5081, 0.9962, 0.5866], ["Si", 0.6668, 0.3344, 0.5859], ["Si", 0.8291, 0.6625, 0.5863], ["Si", 0.833, 0.1698, 0.586], ["C", 0.1662, 0.6655, 0.5729], ["C", 0.3366, 0.9956, 0.5744], ["C", 0.1692, 0.164, 0.5763], ["C", 0.3302, 0.4978, 0.575], ["C", 0.501, 0.8285, 0.5732], ["C", 0.4993, 0.3318, 0.5735], ["C", 0.6658, 0.6624, 0.5722], ["C", 0.8312, 0.9992, 0.5742], ["C", 0.6664, 0.1679, 0.5729], ["C", 0.8327, 0.4998, 0.5729], ["C", 0.9971, 0.833, 0.5755], ["C", 0.0021, 0.3335, 0.574], ["Si", 0.1669, 0.6665, 0.5331], ["Si", 0.3342, 0.9991, 0.5337], ["Si", 0.1674, 0.1661, 0.5344], ["Si", 0.332, 0.4994, 0.5337], ["Si", 0.4998, 0.8322, 0.533], ["Si", 0.4996, 0.3327, 0.5332], ["Si", 0.6666, 0.6658, 0.5324], ["Si", 0.8329, 0.9998, 0.5334], ["Si", 0.6661, 0.1669, 0.5328], ["Si", 0.833, 0.5002, 0.5327], ["Si", 0.9992, 0.8333, 0.5338], ["Si", 0.001, 0.3336, 0.5334], ["C", 0.1667, 0.5, 0.5198], ["C", 0.3333, 0.8333, 0.5198], ["C", 0.1667, 1.0, 0.5198], ["C", 0.3333, 0.3333, 0.5198], ["C", 0.5, 0.6667, 0.5198], ["C", 0.5, 0.1667, 0.5198], ["C", 0.6667, 0.5, 0.5198], ["C", 0.8333, 0.8333, 0.5198], ["C", 0.6667, 1.0, 0.5198], ["C", 0.8333, 0.3333, 0.5198], ["C", 0.0, 0.6667, 0.5198], ["C", 0.0, 0.1667, 0.5198], ["Si", 0.1667, 0.5, 0.4792], ["Si", 0.3333, 0.8333, 0.4792], ["Si", 0.1667, 1.0, 0.4792], ["Si", 0.3333, 0.3333, 0.4792], ["Si", 0.5, 0.6667, 0.4792], ["Si", 0.5, 0.1667, 0.4792], ["Si", 0.6667, 0.5, 0.4792], ["Si", 0.8333, 0.8333, 0.4792], ["Si", 0.6667, 1.0, 0.4792], ["Si", 0.8333, 0.3333, 0.4792], ["Si", 0.0, 0.6667, 0.4792], ["Si", 0.0, 0.1667, 0.4792], ["C", 0.1667, 0.6667, 0.4657], ["C", 0.3333, 0.0, 0.4657], ["C", 0.1667, 0.1667, 0.4657], ["C", 0.3333, 0.5, 0.4657], ["C", 0.5, 0.8333, 0.4657], ["C", 0.5, 0.3333, 0.4657], ["C", 0.6667, 0.6667, 0.4657], ["C", 0.8333, 0.0, 0.4657], ["C", 0.6667, 0.1667, 0.4657], ["C", 0.8333, 0.5, 0.4657], ["C", 0.0, 0.8333, 0.4657], ["C", 0.0, 0.3333, 0.4657], ["Si", 0.1667, 0.6667, 0.4253], ["Si", 0.3333, 0.0, 0.4253], ["Si", 0.1667, 0.1667, 0.4253], ["Si", 0.3333, 0.5, 0.4253], ["Si", 0.5, 0.8333, 0.4253], ["Si", 0.5, 0.3333, 0.4253], ["Si", 0.6667, 0.6667, 0.4253], ["Si", 0.8333, 0.0, 0.4253], ["Si", 0.6667, 0.1667, 0.4253], ["Si", 0.8333, 0.5, 0.4253], ["Si", 0.0, 0.8333, 0.4253], ["Si", 0.0, 0.3333, 0.4253], ["C", 1.0, 0.5, 0.4119], ["C", 0.1667, 0.8333, 0.4119], ["C", 0.0, 0.0, 0.4119], ["C", 0.1667, 0.3333, 0.4119], ["C", 0.3333, 0.6667, 0.4119], ["C", 0.3333, 0.1667, 0.4119], ["C", 0.5, 0.5, 0.4119], ["C", 0.6667, 0.8333, 0.4119], ["C", 0.5, 1.0, 0.4119], ["C", 0.6667, 0.3333, 0.4119], ["C", 0.8333, 0.6667, 0.4119], ["C", 0.8333, 0.1667, 0.4119], ["Si", 1.0, 0.5, 0.3713], ["Si", 0.1667, 0.8333, 0.3713], ["Si", 0.0, 0.0, 0.3713], ["Si", 0.1667, 0.3333, 0.3713], ["Si", 0.3333, 0.6667, 0.3713], ["Si", 0.3333, 0.1667, 0.3713], ["Si", 0.5, 0.5, 0.3713], ["Si", 0.6667, 0.8333, 0.3713], ["Si", 0.5, 1.0, 0.3713], ["Si", 0.6667, 0.3333, 0.3713], ["Si", 0.8333, 0.6667, 0.3713], ["Si", 0.8333, 0.1667, 0.3713], ["C", 0.1667, 0.6667, 0.3578], ["C", 0.3333, 0.0, 0.3578], ["C", 0.1667, 0.1667, 0.3578], ["C", 0.3333, 0.5, 0.3578], ["C", 0.5, 0.8333, 0.3578], ["C", 0.5, 0.3333, 0.3578], ["C", 0.6667, 0.6667, 0.3578], ["C", 0.8333, 0.0, 0.3578], ["C", 0.6667, 0.1667, 0.3578], ["C", 0.8333, 0.5, 0.3578], ["C", 0.0, 0.8333, 0.3578], ["C", 0.0, 0.3333, 0.3578], ["H", 0.1667, 0.6667, 0.3349], ["H", 0.3333, 0.0, 0.3349], ["H", 0.1667, 0.1667, 0.3349], ["H", 0.3333, 0.5, 0.3349], ["H", 0.5, 0.8333, 0.3349], ["H", 0.5, 0.3333, 0.3349], ["H", 0.6667, 0.6667, 0.3349], ["H", 0.8333, 0.0, 0.3349], ["H", 0.6667, 0.1667, 0.3349], ["H", 0.8333, 0.5, 0.3349], ["H", 0.0, 0.8333, 0.3349], ["H", 0.0, 0.3333, 0.3349], ["Si", 0.0042, 0.5047, 0.9978], ["Si", 0.165, 0.8349, 0.001], ["Si", 0.9975, 0.0012, 0.0002], ["Si", 0.1668, 0.3329, 0.9978], ["Si", 0.3342, 0.6714, 0.9991], ["Si", 0.3361, 0.1688, 0.9992], ["Si", 0.5065, 0.5051, 0.0006], ["Si", 0.6667, 0.8374, 0.0001], ["Si", 0.494, 0.9967, 0.9988], ["Si", 0.6681, 0.3366, 0.0016], ["Si", 0.8348, 0.6695, 0.0035], ["Si", 0.8301, 0.1698, 0.0001], ["C", 0.1664, 0.6679, 0.0133], ["C", 0.332, 0.0026, 0.0133], ["C", 0.1681, 0.1686, 0.012], ["C", 0.3346, 0.501, 0.0112], ["C", 0.5005, 0.835, 0.0137], ["C", 0.4997, 0.3348, 0.0137], ["C", 0.6687, 0.6714, 0.0144], ["C", 0.8331, 0.0045, 0.0133], ["C", 0.6626, 0.1668, 0.013], ["C", 0.8377, 0.5024, 0.0137], ["C", 0.999, 0.8357, 0.0148], ["C", 0.002, 0.3366, 0.0117], ["Si", 0.1662, 0.6664, 0.0536], ["Si", 0.3333, 0.0006, 0.0537], ["Si", 0.1671, 0.1671, 0.0533], ["Si", 0.3334, 0.4999, 0.053], ["Si", 0.5, 0.8337, 0.0537], ["Si", 0.4992, 0.3328, 0.054], ["Si", 0.6667, 0.6678, 0.0545], ["Si", 0.833, 0.0007, 0.0537], ["Si", 0.6651, 0.1659, 0.0536], ["Si", 0.8351, 0.5004, 0.0542], ["Si", 0.9997, 0.8336, 0.0546], ["Si", 0.0009, 0.3344, 0.0531], ["C", 0.1667, 0.5, 0.0673], ["C", 0.3333, 0.8333, 0.0673], ["C", 0.1667, 1.0, 0.0673], ["C", 0.3333, 0.3333, 0.0673], ["C", 0.5, 0.6667, 0.0673], ["C", 0.5, 0.1667, 0.0673], ["C", 0.6667, 0.5, 0.0673], ["C", 0.8333, 0.8333, 0.0673], ["C", 0.6667, 1.0, 0.0673], ["C", 0.8333, 0.3333, 0.0673], ["C", 0.0, 0.6667, 0.0673], ["C", 0.0, 0.1667, 0.0673], ["Si", 0.1667, 0.5, 0.1079], ["Si", 0.3333, 0.8333, 0.1079], ["Si", 0.1667, 1.0, 0.1079], ["Si", 0.3333, 0.3333, 0.1079], ["Si", 0.5, 0.6667, 0.1079], ["Si", 0.5, 0.1667, 0.1079], ["Si", 0.6667, 0.5, 0.1079], ["Si", 0.8333, 0.8333, 0.1079], ["Si", 0.6667, 1.0, 0.1079], ["Si", 0.8333, 0.3333, 0.1079], ["Si", 0.0, 0.6667, 0.1079], ["Si", 0.0, 0.1667, 0.1079], ["C", 0.1667, 0.6667, 0.1214], ["C", 0.3333, 0.0, 0.1214], ["C", 0.1667, 0.1667, 0.1214], ["C", 0.3333, 0.5, 0.1214], ["C", 0.5, 0.8333, 0.1214], ["C", 0.5, 0.3333, 0.1214], ["C", 0.6667, 0.6667, 0.1214], ["C", 0.8333, 0.0, 0.1214], ["C", 0.6667, 0.1667, 0.1214], ["C", 0.8333, 0.5, 0.1214], ["C", 0.0, 0.8333, 0.1214], ["C", 0.0, 0.3333, 0.1214], ["Si", 0.1667, 0.6667, 0.1618], ["Si", 0.3333, 0.0, 0.1618], ["Si", 0.1667, 0.1667, 0.1618], ["Si", 0.3333, 0.5, 0.1618], ["Si", 0.5, 0.8333, 0.1618], ["Si", 0.5, 0.3333, 0.1618], ["Si", 0.6667, 0.6667, 0.1618], ["Si", 0.8333, 0.0, 0.1618], ["Si", 0.6667, 0.1667, 0.1618], ["Si", 0.8333, 0.5, 0.1618], ["Si", 0.0, 0.8333, 0.1618], ["Si", 0.0, 0.3333, 0.1618], ["C", 1.0, 0.5, 0.1752], ["C", 0.1667, 0.8333, 0.1752], ["C", 0.0, 0.0, 0.1752], ["C", 0.1667, 0.3333, 0.1752], ["C", 0.3333, 0.6667, 0.1752], ["C", 0.3333, 0.1667, 0.1752], ["C", 0.5, 0.5, 0.1752], ["C", 0.6667, 0.8333, 0.1752], ["C", 0.5, 1.0, 0.1752], ["C", 0.6667, 0.3333, 0.1752], ["C", 0.8333, 0.6667, 0.1752], ["C", 0.8333, 0.1667, 0.1752], ["Si", 1.0, 0.5, 0.2158], ["Si", 0.1667, 0.8333, 0.2158], ["Si", 0.0, 0.0, 0.2158], ["Si", 0.1667, 0.3333, 0.2158], ["Si", 0.3333, 0.6667, 0.2158], ["Si", 0.3333, 0.1667, 0.2158], ["Si", 0.5, 0.5, 0.2158], ["Si", 0.6667, 0.8333, 0.2158], ["Si", 0.5, 1.0, 0.2158], ["Si", 0.6667, 0.3333, 0.2158], ["Si", 0.8333, 0.6667, 0.2158], ["Si", 0.8333, 0.1667, 0.2158], ["C", 0.1667, 0.6667, 0.2293], ["C", 0.3333, 0.0, 0.2293], ["C", 0.1667, 0.1667, 0.2293], ["C", 0.3333, 0.5, 0.2293], ["C", 0.5, 0.8333, 0.2293], ["C", 0.5, 0.3333, 0.2293], ["C", 0.6667, 0.6667, 0.2293], ["C", 0.8333, 0.0, 0.2293], ["C", 0.6667, 0.1667, 0.2293], ["C", 0.8333, 0.5, 0.2293], ["C", 0.0, 0.8333, 0.2293], ["C", 0.0, 0.3333, 0.2293], ["H", 0.1667, 0.6667, 0.2522], ["H", 0.3333, 0.0, 0.2522], ["H", 0.1667, 0.1667, 0.2522], ["H", 0.3333, 0.5, 0.2522], ["H", 0.5, 0.8333, 0.2522], ["H", 0.5, 0.3333, 0.2522], ["H", 0.6667, 0.6667, 0.2522], ["H", 0.8333, 0.0, 0.2522], ["H", 0.6667, 0.1667, 0.2522], ["H", 0.8333, 0.5, 0.2522], ["H", 0.0, 0.8333, 0.2522], ["H", 0.0, 0.3333, 0.2522], ["O", 0.2514, 0.6901, 0.7683], ["Si", 0.6182, 0.6252, 0.7048], ["O", 0.1827, 0.672, 0.6764], ["O", 0.5136, 0.8387, 0.9202], ["O", 0.6868, 0.4835, 0.92], ["Si", 0.0321, 0.4829, 0.9282], ["O", 0.9838, 0.5762, 0.904], ["Si", 0.3972, 0.246, 0.9314], ["O", 0.4907, 0.4646, 0.7135], ["O", 0.7929, 0.0247, 0.923], ["Si", 0.0352, 0.5155, 0.6866], ["O", 0.429, 0.181, 0.9043], ["O", 0.3281, 0.6797, 0.9651], ["O", 0.6697, 0.7969, 0.621], ["Al", 0.6745, 0.3691, 0.8273], ["Al", 0.1179, 0.1303, 0.7119], ["Si", 0.6559, 0.0848, 0.8311], ["O", 0.1611, 0.3199, 0.9623], ["O", 0.2296, 0.9659, 0.8217], ["Si", 0.3615, 0.8578, 0.7556], ["O", 0.2428, 0.7954, 0.9159], ["O", 0.9985, 0.0902, 0.7789], ["O", 0.1448, 0.2579, 0.7375], ["Si", 0.5816, 0.777, 0.7525], ["O", 0.6831, 0.3636, 0.867], ["O", 0.3779, 0.1619, 0.6227], ["Al", 0.3762, 0.8262, 0.9416], ["Si", 0.9153, 0.9293, 0.7635], ["Si", 0.6874, 0.5134, 0.953], ["O", 0.5472, 0.9927, 0.6211], ["Si", 0.2435, 0.8349, 0.694], ["O", 0.6946, 0.7432, 0.9157], ["O", 0.2992, 0.3877, 0.6736], ["O", 0.4786, 0.6284, 0.7692], ["Al", 0.9317, 0.8063, 0.7051], ["O", 0.1552, 0.3225, 0.6244], ["O", 0.9478, 0.5576, 0.7722], ["O", 0.6769, 0.3478, 0.6219], ["O", 0.7739, 0.6614, 0.7166], ["O", 0.795, 0.6362, 0.6242], ["O", 0.3364, 0.8535, 0.722], ["O", 0.6266, 0.6451, 0.6697], ["O", 0.7465, 0.8722, 0.763], ["O", 0.8261, 0.181, 0.6207], ["O", 0.7856, 0.6553, 0.8712], ["O", 0.7654, 0.0213, 0.8249], ["Si", 0.6922, 0.0819, 0.6426], ["Si", 0.1518, 0.2559, 0.8699], ["Al", 0.7881, 0.5174, 0.8893], ["O", 0.3723, 0.3799, 0.9259], ["O", 0.9757, 0.9341, 0.8349], ["O", 0.606, 0.0797, 0.8638], ["Si", 0.1004, 0.7685, 0.9007], ["O", 0.5203, 0.336, 0.6702], ["Al", 0.0767, 0.5334, 0.7565], ["O", 0.2563, 0.275, 0.794], ["O", 0.144, 0.8317, 0.9667], ["O", 0.6612, 0.1844, 0.9204], ["O", 0.134, 0.2325, 0.9046], ["O", 0.3305, 0.6838, 0.6224], ["O", 0.1405, 0.4202, 0.7765], ["O", 0.6786, 0.3687, 0.9669], ["Si", 0.6462, 0.649, 0.6361], ["Si", 0.6634, 0.862, 0.9312], ["O", 0.7404, 0.5245, 0.8068], ["O", 0.4695, 0.9789, 0.9648], ["Si", 0.3818, 0.0304, 0.8057], ["O", 0.8186, 0.1813, 0.966], ["O", 0.3514, 0.6119, 0.823], ["O", 0.6687, 0.8352, 0.9655], ["O", 0.9856, 0.511, 0.6206], ["Al", 0.9977, 0.8382, 0.9517], ["O", 0.0507, 0.1505, 0.6736], ["Si", 0.2097, 0.3615, 0.929], ["O", 0.0995, 0.8265, 0.7047], ["Si", 0.896, 0.6413, 0.7931], ["O", 0.2917, 0.175, 0.7031], ["O", 0.4547, 0.4358, 0.8326], ["O", 0.0519, 0.5073, 0.7204], ["Si", 0.8778, 0.0042, 0.8461], ["O", 0.5231, 0.8885, 0.7591], ["O", 0.3517, 0.1794, 0.9626], ["Al", 0.3212, 0.585, 0.7871], ["O", 0.004, 0.825, 0.9158], ["O", 0.9277, 0.7952, 0.7768], ["O", 0.5281, 0.6462, 0.8687], ["O", 0.9109, 0.8709, 0.6729], ["O", 0.7739, 0.8961, 0.8702], ["O", 0.8338, 0.6648, 0.9659], ["Si", 0.0756, 0.8576, 0.8372], ["O", 0.1181, 0.8216, 0.8681], ["Si", 0.3403, 0.2723, 0.8228], ["Si", 0.4013, 0.3348, 0.6906], ["O", 0.2475, 0.4297, 0.8646], ["O", 0.9309, 0.3172, 0.9188], ["O", 0.6395, 0.165, 0.6629], ["O", 0.4517, 0.2102, 0.8142], ["O", 0.3426, 0.9815, 0.7722], ["O", 0.7681, 0.0044, 0.6599], ["O", 0.4983, 0.9854, 0.8147], ["O", 0.5794, 0.7428, 0.7184], ["Si", 0.3989, 0.5408, 0.8478], ["O", 0.7262, 0.246, 0.8179], ["O", 0.1627, 0.8219, 0.6217], ["O", 0.9898, 0.9823, 0.9658], ["O", 0.0519, 0.3912, 0.6701], ["O", 0.9795, 0.008, 0.6239], ["O", 0.5113, 0.5115, 0.621], ["Si", 0.7936, 0.1708, 0.9319], ["O", 0.241, 0.1942, 0.8509], ["O", 0.9814, 0.9632, 0.7295], ["O", 0.0056, 0.5107, 0.9615], ["O", 0.9895, 0.1687, 0.8572], ["O", 0.548, 0.5167, 0.9661], ["O", 0.3417, 0.9248, 0.6674], ["Al", 0.5241, 0.2178, 0.6465], ["Si", 0.9184, 0.0014, 0.6559], ["Si", 0.1451, 0.322, 0.6587], ["O", 0.1905, 0.5002, 0.9213], ["Al", 0.8382, 0.4937, 0.6392], ["O", 0.0038, 0.7056, 0.8206], ["Si", 0.6944, 0.7311, 0.881], ["Al", 0.5888, 0.1899, 0.8883], ["O", 0.8935, 0.5162, 0.6745], ["Si", 0.1299, 0.2563, 0.7714], ["Al", 0.2686, 0.7784, 0.6427]]}, "definitions": "The barrier for holes is the channel's valence edge less the insulator's, and that for electrons is the insulator's conduction edge less the channel's. By our own rule, the glass's valence edge passes over one filled level for every 20 anions, which in oxides usually puts it 0.2 to 0.7 eV under the highest, and with nitrogen can put it further. Its conduction edge passes over up to as many empty levels that are spread over fewer than ten atoms.", "run_times": ["r²SCAN and HSE06 on the channel's crystal (8 atoms): 8 s on 16 vCPUs (Intel Xeon).", "melt, quench and vibrations of the glass with PET-MAD, 6 runs (114 atoms): 998 to 3,211 s each on 4 vCPUs (AMD EPYC, Intel Xeon).", "r²SCAN relaxation of the glass in the DFT code, 6 runs (114 atoms): 89 to 119 s each on 16 vCPUs (AMD EPYC).", "levels of the glass in the DFT code, once with HSE06 and twice with dielectric-dependent PBE0, 6 runs (114 atoms): 182 to 553 s each on 16 vCPUs (AMD EPYC).", "melt and quench of the insulator on the channel with PET-MAD, 10 runs (294 atoms): 1,124 to 1,945 s each on 16 vCPUs (AMD EPYC).", "r²SCAN relaxation of the stack in the DFT code, 10 runs (390 atoms): 142 to 563 s each on 16 vCPUs (AMD EPYC, Intel Xeon)."]}